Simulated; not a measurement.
{"formula": "Ti3SbN", "space_group": "Cmcm", "property": "relaxed structure and formation energy", "method": {"name": "r²SCAN", "program": "dft", "known_error": "On compounds other than oxides and halides in our tests, it missed measured formation enthalpies by 0.06 eV per atom and volumes by 1.6% on average. Its competing phases and elements may have used any of our builds. Put on one zero, their energies agreed within 0.13 meV per atom in nine of ten, but about one magnetic run in fifty ended in another state."}, "notes": ["A learned potential took the relaxation's first steps, and DFT finished it. No distortion of lower symmetry was looked for, except any that an order of spins or orbitals brings, so the crystal may be unstable against one.", "The values with spin–orbit coupling rest on a further run, with no atom moved. All the others leave it out.", "The hull is built from a list of measured and predicted phases of these elements, in the same method. Most of those were relaxed by a learned potential and then loosely by DFT, which in a few left the potential's cell as it was.", "In our tests the cohesive energies of 22 transition metals missed by 0.4 eV per atom on average, and a compound carries its elements' errors in proportion.", "The states at the Fermi level are averaged over about 0.1 eV.", "A label such as Ti1 counts that element's sites, in the structure's order.", "The formation energy is relative to ω-Ti (lower in r²SCAN than its usual form), rhombohedral Sb and N₂ molecules.", "Our list of phases has no other structure of this formula, so none was compared."], "values": {"formation_energy_eV_per_atom": -1.114, "energy_above_hull_meV_per_atom": 13, "cohesive_energy_eV_per_atom": 5.39, "band_gap_eV": 0.0, "states_at_fermi_level_per_eV_per_atom": 0.76, "unenhanced_sommerfeld_coefficient_mJ_per_K2_per_mol_of_atoms": 1.8, "density_g_per_cm3": 6.25, "volume_Å3_per_atom": 14.84, "magnetic_order": "none", "formation_energy_with_spin_orbit_eV_per_atom": -1.114, "band_gap_with_spin_orbit_eV": 0.0, "states_at_fermi_level_with_spin_orbit_per_eV_per_atom": 0.76, "dimensions_of_bonding": 3, "is_polar": false, "nearest_neighbours_Å": {"Ti–N": 2.09, "Ti–Sb": 2.79}, "neighbours": {"Ti1": "2 N at 2.09 Å (157° apart), 3 Sb (2 at 2.82 and 1 at 3.25 Å) and 10 Ti (4 at 2.91, 4 at 3.04 and 2 at 3.27 Å)", "Ti2": "2 N at 2.12 Å (101° apart), 10 Ti at 2.69 to 3.45 Å and 3 Sb (1 at 2.79 and 2 at 2.81 Å)", "Sb": "9 Ti (8 at 2.79 to 2.82 and 1 at 3.25 Å) and 2 Sb at 3.27 Å", "N": "6 Ti (2 at 2.09 and 4 at 2.12 Å) [NTi₆ octahedron, angles 79 to 101°]"}, "lowest_mixture_of_other_formulas": [{"formula": "Ti6N5", "space_group": "C2/m", "share_of_atoms": 0.44, "formation_energy_eV_per_atom": -1.854, "structure_is_from": "Alexandria"}, {"formula": "Ti5Sb3", "space_group": "Pnma", "share_of_atoms": 0.32, "formation_energy_eV_per_atom": -0.562, "structure_is_from": "the Materials Project"}, {"formula": "Ti2Sb", "space_group": "Cmce", "share_of_atoms": 0.24, "formation_energy_eV_per_atom": -0.551, "structure_is_from": "our own calculations"}], "energy_above_that_mixture_meV_per_atom": 13}, "structure": {"cell": {"a": 3.266, "b": 11.089, "c": 8.194}, "sites": [["Ti", "4c", 0, 0.0373, 0.25], ["Ti", "8f", 0, 0.3831, 0.0435], ["Sb", "4c", 0, 0.7443, 0.25], ["N", "4a", 0, 0, 0]], "relaxed_in": "r²SCAN", "before_relaxation": {"source": "a calculated one, made by putting other elements into a structure from the Materials Project or the Crystallography Open Database and relaxing it with the learned potential PET-OMat", "space_group": "Cmcm", "cell": {"a": 3.272, "b": 11.165, "c": 8.232}, "sites": [["Ti", "4c", 0, 0.036, 0.25], ["Ti", "8f", 0, 0.3831, 0.0446], ["Sb", "4c", 0, 0.7431, 0.25], ["N", "4a", 0, 0, 0]]}}, "notes_on_the_results": {"notes": ["The relaxed crystal is itself among the listed phases, one from Alexandria.", "No lower state came from starting with parallel or opposed spins."]}, "run_times": {"relaxation_and_ground_state": ["r²SCAN single point, 9 runs (10 atoms): from 10 s (288 k-points, light settings) to 34 s (288 k-points, spin-polarised, light settings) on 4 vCPUs, summing to 3.1 min.", "r²SCAN single point, 3 runs (spin-polarised, light settings): from 7 s (10 atoms, 288 k-points) to 12 s (20 atoms, 144 k-points) on 16 vCPUs, summing to 30 s.", "r²SCAN relaxation (10 atoms, 288 k-points, 7 steps): 27 s on 4 vCPUs (Intel Xeon Platinum 8488C).", "r²SCAN single point with band energies (10 atoms, 288 k-points, bands at 238 k-points): 26 s on 4 vCPUs (Intel Xeon).", "r²SCAN single point with density of states (10 atoms, 144 k-points, 1,152-point k-mesh for the density of states): 10 s on 4 vCPUs (AMD EPYC 9R45).", "r²SCAN+SOC single point with density of states (10 atoms, 144 k-points, 1,152-point k-mesh for the density of states): 19 s on 16 vCPUs (AMD EPYC).", "Together these used 30 vCPU-minutes."]}}